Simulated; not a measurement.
{"formula": "Na2Zn3(SeO3)4", "space_group": "C2/c", "property": "the band gap in LAK, TASK, mTASK or HLE17, semilocal stand-ins for a hybrid", "method": {"name": "a meta-GGA made for gaps, starting from the crystal as relaxed in r²SCAN", "program": "VASP 6.6.1", "settings": {"functional": "LAK"}, "run_in": "LAK", "in_general": "Each meta-GGA is self-consistent on the ground state's structure and magnetic order, without spin–orbit coupling. Against measured gaps, our mean signed errors for s–p semiconductors and for insulators over 4.5 eV were: TASK +0.1 and −0.5 eV, mTASK +0.4 and +0.5, LAK −0.2 and −2.4, HLE17 −0.3 and −1.7, and r²SCAN −0.6 and −2.5. All were low for oxides with empty d shells, and TASK averaged −0.7 in oxides and fluorides. VASP gives the levels, and our own scripts find the band edges. Any check in GPAW calls Libxc through a wrapper of our own for LAK and HLE17, and makes some of its PAW files afresh."}, "structure": {"cell": {"a": 12.209, "b": 6.704, "c": 14.573, "beta": 90.2}, "sites": [["Na", "8f", 0.1266, 0.1345, 0.465], ["Zn", "4e", 0, 0.2315, 0.25], ["Zn", "8f", 0.0075, 0.3122, 0.868], ["Se", "8f", 0.1403, 0.33, 0.0682], ["Se", "8f", 0.1813, 0.1014, 0.7313], ["O", "8f", 0.0301, 0.4009, 0.14], ["O", "8f", 0.0679, 0.2107, 0.9845], ["O", "8f", 0.0982, 0.0879, 0.6368], ["O", "8f", 0.1274, 0.3088, 0.7808], ["O", "8f", 0.1283, 0.0892, 0.2964], ["O", "8f", 0.1752, 0.4515, 0.524]], "relaxed_in": "r²SCAN", "starting_structure": "a measured one from the Crystallography Open Database"}, "values": {"band_gap_in_LAK_in_eV": 4.19, "excess_of_the_least_direct_gap_over_the_band_gap_in_LAK_in_eV": 0.09}, "notes_on_the_results": {"notes": ["Band gap in LAK, by VASP, on the structure that r²SCAN gave: 4.19 eV, indirect, from the zone-boundary point k = (1, 0, 0) to a point near k = (0, 0.22, 0). The least direct gap is 4.28 eV, at a point near k = (0.89, 0, −0.31). Here k is in the reciprocal axes of the conventional cell.", "Band gap in r²SCAN itself, by our DFT code in the ground state: 4.09 eV, indirect, from the zone-boundary point k = (1, 0, 0) to a point near k = (0, 0.22, 0)."]}, "run_times": {"this_calculation": ["VASP, LAK ground state and band-edge search (42 atoms, 16 k-points): 54 min on 16 vCPUs (AMD EPYC)."]}}